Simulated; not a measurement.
{"step": "TiCpCl3* + Al(CH3)2Cl* → TiCpCl2* + Al(CH3)2Cl2*", "abbreviations": {"Cp": "cyclopentadienyl, C5H5"}, "face": "γ-TiAl(110)", "about": "Part of a network of reactions for the thermal atomic layer deposition of TiAl on itself. The slab was cut from the crystal at rev-vdW-DF2's lattice (a = 2.808, c = 4.064 Å), and is 8.4 Å thick, with its lowest 57% of atoms held and Al outermost. Its indices are those of the usual four-atom cell, whose a is √2 times that one. In rev-vdW-DF2 it had the lowest surface energy, by only 1 to 3%, of 8 endings of 5 low-index faces that aren't polar, each in its smallest cell, at chemical potentials midway between those of the film's equilibria with its two neighbouring solids. In rev-vdW-DF2's tests of this slab with Cl, CO and an adatom, a finer k-mesh than the energies' moved an energy of adsorption by up to 0.02 eV (1.3%), a wider cell (where the site was the same) by 0.02 eV (1.4%), and more held layers by 0.09 eV (6.0%), where the percentages are of those energies' mean size. The film is taken to be this form of the crystal, though it may grow in another, or be amorphous. The clean slab has no moment in rev-vdW-DF2, but r²SCAN+rVV10 has a magnetic state that is 5 meV an atom lower, which isn't used.", "method": "Plane-wave PAW DFT in our DFT code. rev-vdW-DF2 made the structures and vibrations, from starts that learned potentials proposed, and r²SCAN+rVV10, optB88-vdW and RPBE are single points on those structures. optB88-vdW is close kin to rev-vdW-DF2, so their agreement shows little, and RPBE has no dispersion, so it binds large fragments too weakly. A star marks what is adsorbed. Each fragment is alone in its cell on a clean face, where a film that grows is crowded and rough. Energies are electronic, with no zero-point energy unless they say so. The slab is Al64Ti48, with its lowest 64 atoms held, in a cell of 1.83 nm² by 27.5 Å, with a dipole correction. Its k-mesh is 2×2 shifted for structures and 2×2 shifted for energies, which are extrapolated from a Gaussian smearing of 0.2 eV. Each energy had a search for lower electronic states. rev-vdW-DF2's also tested for a magnet, and the other methods have spin only where it found one. Wavenumbers are with the slab held still, so by the reduced mass the stretch of a bond to one of its atoms is too low, by up to about half where that atom is much the lighter. Reactants and products are each at their lowest found, and apart, from runs that aren't among those timed here. For a metal complex that any cycle doses, a whole silane, H2, O2, O3 and N2O, that is only among the forms in which it lands from the gas. Atoms count as bonded within 1.22 times the sum of their covalent radii plus 0.1 Å, and hollows of different stacking aren't told apart.", "search": "The learned potential PET-MAD began 36 scans and 80 guesses with the bonds half made, and refined the lowest, which it also tried at 24 other places. Another learned potential climbed from 32 copies of the lowest tops. DFT tried 2 of the lowest paths, and a lower one may exist. Moves between sites and conformers are taken to be faster than the step. One calculator jumped between all these structures, which is the likely cause of any warning on its trajectory's energy.", "known_errors": ["Against 15 barriers of small molecules on Ru, Rh, Ir and NiAl, derived from measurements (three are those of functionals that match molecular beams, one of them RPBE), the mean absolute error was 0.41 eV (46% of the mean size) in rev-vdW-DF2, 0.50 (55%) in r²SCAN+rVV10, 0.35 (39%) in optB88-vdW and 0.16 (18%) in RPBE. On average rev-vdW-DF2 put the 7 from the gas 0.56 eV (77%) too low, the 5 splittings on the surface 0.29 eV (31%) too low and the 3 recombinations 0.28 eV (22%) too high. In rev-vdW-DF2, 29 differences between them of over 0.2 eV (0.87 on average) were 58% off, and 86% had the right sign. So rev-vdW-DF2 missed our pass mark (0.2 eV and 25%, with differences under 50% off and 85% right in sign). RPBE met it. Trends between faces are barely tested. No measured case had a halogen, a precursor or a large ligand, or was on Mo or a silicide.", "In all 26 whole reactions that were checked against tabulated enthalpies (of metal halides, carbonyls and RuO₄), all four methods put the way from the gaseous precursor to the film too far uphill, by a mean 1.6 to 1.9 eV a molecule (47% to 57% of the mean size). Their spread doesn't show this error, and how it's shared among the steps is unknown.", "A random 162 steps were searched again on PET-MAD alone, about three times as hard and from another seed. In rev-vdW-DF2 its top was over 0.1 eV lower (about 14% of a typical barrier) in 24, and that much higher in 11. Only 10 of the lower ones were converged saddles that lead to the products, and those were at most 0.5 eV lower.", "As a test of the program alone, VASP made r²SCAN+rVV10 single points on the same structures for 1099 steps of smaller fragments without spin. Its barriers differed from our DFT code's by a mean 0.004 eV (0.6% of their mean size), and by at most 0.03."], "outcome": "On the lowest proposed path DFT couldn't converge this step's saddle, so the barrier is only an estimate, which may be too high or too low. The top is no stationary point: DFT relaxed it with its reacting coordinates held where PET-MAD's path was highest, and with springs on any other bond within the adsorbate that was about to part. ", "reaction_energy_eV": {"rev-vdW-DF2": -0.83, "r²SCAN+rVV10": -0.8, "optB88-vdW": -0.85, "RPBE": -0.57, "range": "0.28 eV, 37% of their mean size (0.05 eV without RPBE)", "signs": "agree"}, "in_rev-vdW-DF2": {"apart": {"TiCpCl3*": "Cl to 1 Al (×2)", "Al(CH3)2Cl*": "Al to 4 Al and 1 Ti; C to 1 Al; Cl to 1 Al", "Al(CH3)2Cl2*": "Cl to 1 Al (×2)", "TiCpCl2*": "Ti to 4 Al and 1 Ti; Cl to 1 Al (×2)"}, "at_the_top": {"bonds_to_the_slab_Å": {"Ti1–Al(s)": [2.82, 3.08, 3.23], "Ti1–Ti(s)": [3.26], "Cl12–Al(s)": [2.23], "Cl13–Al(s)": [2.28], "Cl14–Al(s)": [2.37], "Al15–Al(s)": [2.63, 2.99, 3.01], "Al15–Ti(s)": [2.92], "C16–Al(s)": [2.11], "Cl24–Al(s)": [2.39]}, "own_bonds_Å": {"Ti1–C2": 2.45, "Ti1–C4": 2.44, "C2–C4": 1.4, "Ti1–C6": 2.38, "C4–C6": 1.43, "Ti1–C8": 2.37, "C6–C8": 1.43, "Ti1–C10": 2.39, "C2–C10": 1.42, "C8–C10": 1.41, "Ti1–Cl13": 2.54, "Ti1–Cl14": 2.48, "Al15–C16": 2.41, "Al15–C20": 1.99, "Al15–Cl24": 2.4}, "bader_charge_e": -2.34, "bader_charges_e": {"Ti1": 1.4, "C2": -0.11, "C4": -0.14, "C6": -0.19, "C8": -0.12, "C10": -0.12, "Cl12": -0.84, "Cl13": -0.79, "Cl14": -0.77, "Al15": 1.44, "C16": -0.82, "C20": -0.68, "Cl24": -0.87}, "work_function_eV": {"clean": 4.27, "with_it": 4.36}, "d_band_centre_of_the_bonded_atoms_when_clean_eV": 1.13, "moment_of_the_cell_μB": 0.3, "largest_move_of_a_slab_atom_Å": 0.27, "wavenumbers_cm-1": "71i 35 46 58 65 69 81 85 96 108 122 134 142 144 153 161 164 176 193 198 230 238 251 261 271 277 288 290 295 336 384 578 585 585 597 641 650 706 767 795 808 824 831 880 903 1000 1009 1056 1061 1130 1173 1188 1244 1352 1372 1374 1385 1394 1404 1418 1438 2906 2918 2978 2991 3007 3009 3109 3119 3142 3161 3175"}}, "notes": ["TiCpCl3* is taken as it lands from the gas, with no full bond from its Ti to the slab. A form with one may be much lower, and may be the one in which it lands on another face.", "Whatever has over nine atoms other than H is in a wider cell than the rest. Each energy is taken against its own cell's clean slab.", "Past the top further bonds part, to give TiCpCl2* + Al(CH3)Cl2* + CH3*, so the path doesn't end at the equation's products, and any backward rate follows only from detailed balance."], "doubts": ["Some of these results are doubtful; see the notes after them."], "notes_on_the_results": {"doubts": ["TiCpCl3* has a moment, but r²SCAN+rVV10 would make the whole slab a magnet. So that method ran without spin, and its energy includes rev-vdW-DF2's change with spin, of -0.10 eV.", "TiCpCl3* has a moment in RPBE that differs from rev-vdW-DF2's by over 2 μB, so that energy may include the slab's own magnetism.", "TiCpCl2* has a moment, but r²SCAN+rVV10 would make the whole slab a magnet. So that method ran without spin, and its energy includes rev-vdW-DF2's change with spin, of -0.02 eV.", "TiCpCl2* has a moment in RPBE that differs from rev-vdW-DF2's by over 2 μB, so that energy may include the slab's own magnetism.", "The top has a moment, but r²SCAN+rVV10 would make the whole slab a magnet. So that method ran without spin, and its energy includes rev-vdW-DF2's change with spin, of -0.00 eV.", "The top has a moment in RPBE that differs from rev-vdW-DF2's by over 2 μB, so that energy may include the slab's own magnetism.", "The top had the program's warning on its electronic state: unconfirmed state.", "The minimum just before the top, with the reactants side by side, lies 0.13 eV below them apart, so the barrier from there is that much higher."]}, "run_times": ["a search for a fragment's poses with the learned potential PET-MAD (126 atoms): 911 s on 16 vCPUs (AMD EPYC).", "a search for a step's saddles with the learned potential PET-MAD (136 atoms): 7,857 s on 16 vCPUs (AMD EPYC).", "rev-vdW-DF2 search for a saddle and its ends in our DFT code, with the learned potential PET-MAD choosing the steps, 2 runs (136 atoms): 632 to 8,926 s each on 16 vCPUs (AMD EPYC).", "rev-vdW-DF2 relaxation of a slab in our DFT code (112 atoms): 58 s on 16 vCPUs (AMD EPYC).", "rev-vdW-DF2 single point on a slab in our DFT code, with a search for lower electronic states, 4 runs (112 to 136 atoms): 32 to 2,309 s each on 16 vCPUs (AMD EPYC).", "r²SCAN+rVV10 single point on a slab in our DFT code, with a search for lower electronic states, 2 runs (112 to 136 atoms): 96 to 233 s each on 16 vCPUs (AMD EPYC, Intel Xeon).", "optB88-vdW single point on a slab in our DFT code, with a search for lower electronic states, 2 runs (112 to 136 atoms): 53 to 834 s each on 16 vCPUs (AMD EPYC).", "RPBE single point on a slab in our DFT code, with a search for lower electronic states, 2 runs (112 to 136 atoms): 35 to 827 s each on 16 vCPUs (AMD EPYC).", "searches for saddles and their ends with a learned potential, and not DFT (136 atoms): 41 s on one shared H100.", "rev-vdW-DF2 force constants of an adsorbate by finite differences in our DFT code, 4 runs (136 atoms): 1,591 to 6,672 s each on 16 vCPUs (AMD EPYC, Intel Xeon)."]}